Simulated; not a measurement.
{"formula": "Ba2CaF8", "space_group": "C2/m", "property": "lattice thermal conductivity", "of": {"temperature_K": 300}, "method": {"name": "harmonic phonons by finite displacements in r²SCAN", "program": "Our DFT code for the forces and phonopy 4.13 for the interpolation, with our own scripts for the force constants and sums", "known_error": "In our tests of r²SCAN, 11 of 136 crystals with a measured structure had an imaginary mode, and in 7 crystals whose lowest mode was at 20i to 73i cm⁻¹, VASP's lay within 9 cm⁻¹ of it."}, "notes": ["The electrons are smeared by 0.15 eV, which weakens any anomaly that comes from the Fermi surface.", "The k-points can move a metal's low modes far: in our tests a denser mesh raised one by half in one metal, and made a large imaginary one real in another.", "The spectrum is that of this magnetic state, and weak moments that the real metal lacks could hide an instability.", "Wavevectors q are in the reciprocal axes of the conventional cell.", "The remaining notes are on the crystal's structure and ground state.", "The crystal's structure is within 0.1 Å of space group Immm.", "r²SCAN can give a metal moments that are too large, or that the real one lacks, and can choose the wrong order."], "caution": "Some of these results are doubtful; see the notes after them.", "values": {"conductivity_W_per_m_K": null}, "structure": {"cell": {"a": 18.562, "b": 4.295, "c": 4.681, "beta": 104.55}, "sites": [["Ba", "4i", 0.3303, 0, 0.3297], ["Ca", "2a", 0, 0, 0], ["F", "4i", 0.1083, 0, 0.3585], ["F", "4i", 0.1092, 0, 0.8649], ["F", "4i", 0.2633, 0, 0.7629], ["F", "4i", 0.4996, 0, 0.2341]], "relaxed_in": "r²SCAN", "starting_structure": "a calculated one from the Alexandria database"}, "ground_state": {"method": "r²SCAN", "program": "our DFT code", "energy_above_hull_meV_per_atom": 77, "magnetic_order": "ferromagnetic", "kind_of_order_is_decided_in_this_method": false}, "notes_on_the_results": {"notes": ["No conductivity was calculated, since the Boltzmann equation needs every phonon to be real.", "The imaginary modes weren't calculated again with more k-points, although too few can make one where the bands are steep.", "There are imaginary modes at 4 of the 6 wavevectors that were calculated. The lowest calculated mode is 128i cm⁻¹ at q = (0, 0, 1/2). It has 83% of its kinetic energy on F and 17% on Ca. F moves furthest. So in r²SCAN the crystal would distort at 0 K, but that functional can invent such a mode in a magnetic metal. In our test it gave a stable ferromagnet (hcp Co) a mode of about 250i cm⁻¹ in two codes, where PBEsol has a real one at 266 cm⁻¹.", "The remaining notes are on the crystal's structure and ground state.", "The magnetic order is undecided, since the lowest states are too close to rank with confidence.", "The crystal's carriers and moments are those of holes in its anions' p bands. A functional without exact exchange spreads such holes too far, and so can a hybrid on the same symmetric structure. A real crystal would probably trap them, on single anions or in bonds between two, and not be a magnetic metal."]}, "run_times": {"this_property": ["Our DFT code, r²SCAN single point, 99 runs (spin-polarised): from 21 s (11 atoms, 384 k-points) to 91 s (22 atoms, 192 k-points) on 16 vCPUs, summing to 73 min.", "phonopy, phonon spectrum and thermal properties from given force constants (11 atoms): 2 s on 4 vCPUs (AMD EPYC).", "phonopy, phonon density of states from given force constants (11 atoms): 2 s on 4 vCPUs (AMD EPYC).", "Together these used 19 vCPU-hours."]}}